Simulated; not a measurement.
{"material": "amorphous Hf₅₉Si₄₁ oxynitride with 33% N", "family": "amorphous high-κ oxides", "design": {"base": "Hf", "second": "Si", "second_percent": 41, "third": null, "third_percent": 0, "fourth": null, "fourth_percent": 0, "nitrogen": 33}, "nominal_atomic_percent": {"Hf": 21.72, "N": 20.85, "O": 42.34, "Si": 15.09}, "method": "One cell of this glass, which learned potentials quenched from the melt and DFT then relaxed. One cell's values scatter about the glass's. Springs kept the hot anions from pairing. So fast a quench leaves more disorder than a real glass has, and the composition may really crystallise or unmix. VASP then calculated the cells in r²SCAN+rVV10 at one k-point, without spin. A cell counts as relaxed if no force is over 0.15 eV/Å. A learned potential proposes how the ions follow a strain or a field, and directions in which it slides are pinned. That can leave one cell's modulus a fifth too high. The moduli are Voigt's averages, an upper bound. Neighbours are counted within 1.32 times the cation's usual distance to its three nearest anions, and their means are over the cations. The mean bond length averages each kind of bond's median. The formation energy is from the elements' crystals and molecules, whose runs had their own cutoff and k-meshes, with no correction. The electrons' responses are plain r²SCAN's. The spectrum is of independent electrons on a finer mesh, with the empty bands raised by HSE06's shift. Tauc's line is fitted where α is 30,000 to 200,000 per cm, and no gap is given where it ends well below the cells' lowest transitions. The index is at 633 nm, from ε∞ in a finite field, with that spectrum's dispersion.", "check_against_measurements": {"summary": "Against measurements on dense films and bulk glasses of oxides and oxynitrides, this method's mean error, and its root-mean-square error in a change, were: density 1% low and 5% (45 cases); Young's modulus 18% low and 21% (29 cases); index 1% high and 3% (34 cases); dielectric constant κ 3% low and 37% (76 cases); Tauc gap 13% low and 23% (31 cases, and 1 with no value). Over amorphous materials of all sorts, they were 1% high and 2% for 50 bond lengths, and 1% high and 13% for 53 coordination numbers. No formation energy or thermal conductivity was compared.", "properties": {"density": {"bar": "met", "least_change_taken_as_resolved": "12%"}, "Young's modulus": {"bar": "missed, with an error in a change of 21% (23% among films), against a bar of 11% and 64% for predicting no change", "least_change_taken_as_resolved": "26%"}, "refractive index": {"bar": "missed, with an error in a change of 4.1% among films, against a bar of 3.5% and 19% for predicting no change", "least_change_taken_as_resolved": "7%"}, "dielectric constant κ": {"bar": "missed, with an error in a change of 37% (45% among films), against a bar of 15% and 90% for predicting no change", "least_change_taken_as_resolved": "57%"}, "Tauc gap": {"bar": "missed, with an error in a change of 23%, against a bar of 9% and 39% for predicting no change", "least_change_taken_as_resolved": "26%"}, "mean bond length": {"bar": "missed, with an error in a change of 2.7% among films, against a bar of 2% and 22% for predicting no change", "least_change_taken_as_resolved": "4%"}, "mean coordination number": {"bar": "missed, with an error in a change of 13% (15% among films), against a bar of 10% and 69% for predicting no change", "least_change_taken_as_resolved": "17%"}}}, "atoms_in_the_cell": {"Hf": 21, "N": 20, "O": 42, "Si": 15}, "density_g_per_cm3": 6.472, "youngs_modulus_gpa": 102.219, "mean_coordination": 5.0, "mean_bond_length_angstrom": 1.959, "formation_energy_ev_per_atom": -2.695, "static_dielectric_constant": 12.931, "refractive_index": 1.994, "tauc_gap_ev": 4.191, "bulk_modulus_gpa": 89.931, "shear_modulus_gpa": 38.998, "electronic_dielectric_constant": 3.837, "hse06_gap_between_levels_at_gamma_ev": 4.108, "failures": [], "structure_from_the_learned_potential": {"cubic_cell_side_angstrom": 10.962, "positions_angstrom": {"Hf": [[9.343, 5.577, 5.586], [0.972, 8.761, 1.083], [9.657, 10.814, 2.781], [5.455, 10.468, 3.948], [1.682, 6.02, 5.193], [9.435, 9.523, 10.087], [2.179, 3.361, 10.701], [5.279, 2.738, 7.661], [2.299, 9.257, 4.564], [6.797, 7.461, 10.958], [3.558, 0.34, 0.176], [0.916, 8.571, 7.831], [6.165, 10.253, 9.123], [7.644, 7.564, 3.746], [7.968, 9.719, 5.92], [0.436, 0.83, 9.317], [4.24, 3.135, 2.494], [0.376, 0.351, 6.137], [2.361, 3.267, 7.25], [7.734, 4.532, 1.938], [7.837, 2.119, 5.583]], "N": [[9.389, 0.411, 9.194], [10.924, 1.572, 2.617], [6.389, 2.847, 1.339], [8.203, 6.995, 9.472], [4.072, 10.246, 9.02], [10.753, 6.681, 4.615], [3.665, 1.567, 7.201], [0.358, 2.048, 7.401], [6.75, 0.887, 8.037], [0.953, 4.069, 1.329], [2.495, 1.33, 9.691], [9.025, 9.054, 4.162], [3.399, 4.836, 1.042], [0.464, 9.154, 5.766], [8.346, 7.21, 6.276], [1.673, 4.257, 8.936], [1.575, 10.621, 7.699], [3.081, 9.11, 0.298], [10.167, 4.798, 7.414], [9.877, 8.613, 8.224]], "O": [[1.566, 4.15, 5.727], [5.39, 1.464, 3.227], [2.184, 0.185, 1.83], [6.408, 8.81, 4.703], [0.627, 9.829, 10.09], [2.635, 2.394, 3.354], [0.267, 2.182, 10.883], [7.328, 7.836, 1.896], [7.749, 0.433, 2.463], [3.888, 10.313, 4.964], [6.46, 3.272, 6.152], [5.306, 3.118, 9.662], [8.688, 2.524, 7.614], [8.136, 5.573, 3.748], [7.259, 9.012, 7.768], [2.801, 7.636, 5.491], [5.203, 8.107, 9.846], [7.636, 2.785, 3.637], [6.188, 5.526, 0.53], [8.746, 5.77, 0.726], [5.616, 0.709, 10.733], [2.746, 8.52, 2.763], [10.794, 5.9, 9.767], [1.391, 6.839, 1.223], [4.073, 4.209, 7.269], [9.219, 3.316, 1.529], [1.046, 6.541, 7.352], [2.273, 5.545, 3.366], [10.074, 10.161, 1.084], [1.429, 0.373, 4.433], [7.418, 9.469, 10.536], [4.735, 7.261, 1.537], [5.357, 4.893, 2.816], [6.877, 0.306, 5.187], [0.363, 9.091, 3.151], [9.336, 0.353, 5.755], [4.969, 9.825, 2.083], [9.534, 3.319, 5.469], [2.549, 7.933, 8.88], [7.746, 2.293, 10.123], [3.653, 2.235, 0.862], [10.169, 7.872, 0.25]], "Si": [[8.17, 1.47, 8.781], [1.594, 1.205, 2.991], [10.568, 8.371, 4.506], [1.893, 5.401, 1.802], [6.895, 1.807, 2.576], [3.033, 0.429, 8.242], [4.831, 5.634, 1.445], [8.442, 7.742, 7.911], [3.66, 8.695, 9.684], [3.928, 8.653, 1.695], [0.495, 5.36, 8.387], [6.217, 2.287, 10.693], [10.746, 2.833, 1.408], [9.536, 6.525, 10.509], [10.111, 3.179, 7.044]]}}, "structure_relaxed_by_dft": {"cubic_cell_side_angstrom": 10.953, "positions_angstrom": {"Hf": [[9.326, 5.526, 5.571], [0.958, 8.763, 1.055], [9.676, 10.773, 2.75], [5.456, 10.465, 3.923], [1.675, 6.032, 5.214], [9.418, 9.473, 10.033], [2.183, 3.36, 10.697], [5.319, 2.756, 7.659], [2.291, 9.267, 4.545], [6.815, 7.459, 0.062], [3.57, 0.34, 0.19], [0.922, 8.57, 7.851], [6.175, 10.232, 9.143], [7.61, 7.54, 3.867], [7.909, 9.777, 5.968], [0.455, 0.827, 9.321], [4.238, 3.121, 2.502], [0.374, 0.35, 6.13], [2.399, 3.272, 7.249], [7.692, 4.552, 1.967], [7.864, 2.111, 5.573]], "N": [[9.421, 0.378, 9.147], [10.885, 1.584, 2.585], [6.388, 2.842, 1.335], [8.191, 7.001, 9.48], [4.087, 10.227, 9.001], [10.715, 6.687, 4.634], [3.704, 1.577, 7.199], [0.393, 2.044, 7.411], [6.786, 0.841, 7.989], [0.942, 4.072, 1.328], [2.513, 1.325, 9.685], [8.982, 9.073, 4.219], [3.382, 4.828, 1.05], [0.466, 9.164, 5.765], [8.257, 7.11, 6.27], [1.691, 4.261, 8.938], [1.606, 10.613, 7.666], [3.064, 9.1, 0.273], [10.194, 4.789, 7.4], [9.851, 8.561, 8.161]], "O": [[1.632, 4.144, 5.701], [5.389, 1.464, 3.204], [2.155, 0.194, 1.802], [6.37, 8.831, 4.763], [0.621, 9.755, 9.998], [2.626, 2.385, 3.345], [0.264, 2.197, 10.858], [7.29, 7.796, 2.0], [7.761, 0.42, 2.461], [3.865, 10.356, 4.912], [6.515, 3.291, 6.165], [5.324, 3.103, 9.657], [8.706, 2.529, 7.622], [8.123, 5.546, 3.769], [7.242, 8.985, 7.783], [2.818, 7.639, 5.44], [5.228, 8.117, 9.884], [7.627, 2.788, 3.632], [6.167, 5.525, 0.535], [8.689, 5.818, 0.75], [5.628, 0.702, 10.728], [2.69, 8.548, 2.732], [10.776, 5.886, 9.764], [1.394, 6.844, 1.195], [4.106, 4.223, 7.281], [9.187, 3.356, 1.501], [1.065, 6.543, 7.346], [2.243, 5.578, 3.367], [10.089, 10.178, 1.021], [1.372, 0.373, 4.397], [7.428, 9.461, 10.563], [4.705, 7.261, 1.558], [5.355, 4.89, 2.818], [6.86, 0.346, 5.152], [0.301, 9.095, 3.128], [9.31, 0.364, 5.837], [4.931, 9.836, 2.057], [9.571, 3.294, 5.464], [2.587, 7.902, 8.846], [7.763, 2.246, 10.104], [3.653, 2.227, 0.869], [10.147, 7.865, 0.248]], "Si": [[8.193, 1.436, 8.752], [1.562, 1.217, 2.967], [10.532, 8.379, 4.521], [1.875, 5.407, 1.802], [6.908, 1.8, 2.565], [3.055, 0.431, 8.227], [4.807, 5.634, 1.445], [8.405, 7.686, 7.886], [3.678, 8.68, 9.664], [3.891, 8.653, 1.68], [0.511, 5.363, 8.386], [6.238, 2.273, 10.689], [10.713, 2.855, 1.389], [9.515, 6.508, 10.504], [10.131, 3.169, 7.051]]}}, "run_times": ["melt and quench on the learned potential PET-MAD-S 1.6 (with VASP's single points, to correct its pressure), 6 runs (98 to 103 atoms): 6,558 to 11,355 s each on 4 vCPUs (AMD EPYC).", "r²SCAN+rVV10 relaxation in VASP, 6 runs (98 to 103 atoms): 319 to 749 s each on 16 vCPUs (AMD EPYC, Intel Xeon).", "r²SCAN response to a field in VASP, 4 runs (98 to 103 atoms): 1,096 to 2,413 s each on 16 vCPUs (AMD EPYC, Intel Xeon).", "r²SCAN+rVV10 force constants in VASP, 4 runs (98 to 103 atoms): 512 to 912 s each on 16 vCPUs (AMD EPYC, Intel Xeon).", "r²SCAN+rVV10 elastic constants in VASP, 6 runs (98 to 103 atoms): 798 to 2,750 s each on 16 vCPUs (AMD EPYC, Intel Xeon).", "HSE06 levels in VASP, 4 runs (98 to 103 atoms): 145 to 248 s each on 16 vCPUs (AMD EPYC, Intel Xeon).", "r²SCAN optical spectrum in VASP, 4 runs (98 to 103 atoms): 385 to 716 s each on 16 vCPUs (AMD EPYC, Intel Xeon)."]}